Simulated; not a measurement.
{"formula": "Mg2MnSbO6", "space_group": "P1", "property": "phonon spectrum", "method": {"name": "harmonic phonons by finite displacements in r²SCAN+U", "program": "The DFT code for the forces and phonopy 4.13 for the interpolation, with our own scripts for the force constants and sums", "known_error": "In our tests of r²SCAN on magnetic insulators, mostly with a U, the highest optical frequency at Γ, without any longitudinal shift, was typically 1% from the measured one and at worst 35% (17 crystals), and the entropy, which lacks the spins' part, up to 22% too low (4)."}, "notes": ["The force constants are from frozen waves at 8 distinct wavevectors, on a superlattice that is at least 10 Å across.", "The LO–TO splitting is from Born charges and ε∞ found by perturbation theory with PBEsol+U, on the crystal as relaxed in PBEsol+U, with a U of 3.9 eV on Mn, so the longitudinal modes and the highest frequency are less sure than the rest.", "The optical frequencies at Γ are without the shift of the longitudinal modes.", "The sums over the modes are given whether or not the crystal survives to each temperature, and leave out anharmonicity, thermal expansion and the spins' part.", "An instability between the calculated wavevectors could be missed, as could a weak one to a uniform strain.", "The Debye temperature is that of a Debye spectrum with the same mean frequency, and can lie far from the usual one, which rests on the sound waves.", "The dispersion's lines are in the reciprocal axes of the conventional cell, and run from Γ up to the wave that doubles the primitive cell. A point with * is interpolated, which is least sure for the lowest branches, and can make a real mode imaginary. At ζ = 0 the longitudinal modes have their shift for that direction.", "Wavevectors q are in the reciprocal axes of the conventional cell.", "The values leave out spin–orbit coupling.", "The remaining notes are on the crystal's structure and ground state.", "In our tests on oxides, the gap in r²SCAN with a U missed measured ones by 0.5 eV on average, and was about as often too wide as too narrow.", "r²SCAN+U can choose the wrong magnetic order, or give one to a crystal that really has none."], "caution": "The crystal's structure or ground state is in some doubt; see the notes after the results.", "values": {"has_imaginary_modes": false, "highest_frequency_cm-1": 737, "optical_frequencies_at_gamma_cm-1": [189, 223, 251, 271, 286, 291, 294, 304, 314, 330, 341, 375, 391, 396, 419, 437, 446, 462, 496, 499, 519, 533, 561, 604, 641, 663, 710], "highest_longitudinal_frequency_at_gamma_cm-1": 735, "frequencies_at_zone_boundary_cm-1": {"q = (0, 0, 1/2)": [120, 130, 162, 181, 183, 218, 252, 282, 299, 308, 323, 335, 344, 354, 382, 387, 400, 417, 445, 447, 479, 498, 504, 547, 566, 588, 606, 653, 713, 731], "q = (0, 1/2, 0)": [124, 132, 188, 192, 210, 221, 239, 259, 270, 291, 300, 323, 330, 365, 368, 382, 407, 429, 440, 457, 483, 489, 515, 540, 578, 605, 623, 639, 696, 715], "q = (0, 1/2, 1/2)": [126, 140, 150, 177, 190, 232, 244, 266, 280, 302, 313, 329, 345, 356, 369, 370, 406, 414, 445, 449, 490, 498, 525, 534, 554, 598, 608, 647, 709, 730], "q = (1/2, 1/2, 1/2)": [126, 143, 168, 170, 199, 233, 247, 261, 277, 282, 304, 322, 327, 338, 373, 377, 420, 431, 444, 476, 482, 502, 518, 538, 572, 604, 623, 648, 703, 711], "q = (1/2, 0, 1/2)": [128, 145, 170, 181, 196, 232, 238, 258, 281, 286, 293, 319, 325, 345, 376, 392, 408, 422, 444, 478, 494, 512, 519, 531, 549, 597, 626, 662, 691, 714], "q = (1/2, 1/2, 0)": [131, 132, 156, 171, 195, 212, 232, 269, 301, 302, 318, 331, 334, 360, 368, 376, 379, 411, 434, 451, 489, 493, 519, 533, 566, 577, 607, 658, 713, 735], "q = (1/2, 0, 0)": [132, 139, 158, 176, 183, 207, 265, 276, 296, 300, 314, 324, 345, 353, 358, 383, 400, 410, 433, 474, 484, 500, 512, 542, 562, 594, 602, 658, 707, 732]}, "dispersion_cm-1": {"(ζ, 0, 0)": {"ζ = 0": [0, 0, 0, 190, 228, 251, 271, 291, 293, 304, 310, 317, 331, 346, 386, 391, 396, 426, 443, 450, 470, 498, 515, 533, 559, 597, 607, 658, 701, 727], "ζ = 1/4*": [75, 84, 135, 178, 207, 239, 256, 275, 294, 306, 311, 331, 341, 350, 373, 384, 393, 422, 437, 467, 475, 495, 513, 537, 567, 590, 607, 657, 704, 730], "ζ = 1/2": [132, 139, 158, 176, 183, 207, 265, 276, 296, 300, 314, 324, 345, 353, 358, 383, 400, 410, 433, 474, 484, 500, 512, 542, 562, 594, 602, 658, 707, 732]}, "(0, ζ, 0)": {"ζ = 0": [0, 0, 0, 189, 237, 251, 271, 290, 291, 295, 309, 322, 334, 352, 379, 395, 397, 425, 440, 459, 464, 497, 517, 531, 558, 574, 619, 643, 697, 730], "ζ = 1/4*": [80, 89, 129, 195, 215, 221, 257, 278, 291, 298, 308, 324, 342, 347, 365, 395, 410, 417, 443, 458, 473, 493, 515, 539, 570, 587, 616, 637, 700, 726], "ζ = 1/2": [124, 132, 188, 192, 210, 221, 239, 259, 270, 291, 300, 323, 330, 365, 368, 382, 407, 429, 440, 457, 483, 489, 515, 540, 578, 605, 623, 639, 696, 715]}, "(0, 0, ζ)": {"ζ = 0": [0, 0, 0, 189, 230, 251, 271, 290, 291, 295, 309, 327, 341, 365, 376, 391, 401, 421, 437, 462, 472, 498, 510, 526, 538, 568, 641, 660, 703, 723], "ζ = 1/4*": [75, 81, 131, 190, 204, 221, 263, 283, 290, 308, 320, 334, 345, 361, 378, 385, 398, 423, 439, 456, 481, 499, 507, 533, 547, 575, 630, 657, 708, 727], "ζ = 1/2": [120, 130, 162, 181, 183, 218, 252, 282, 299, 308, 323, 335, 344, 354, 382, 387, 400, 417, 445, 447, 479, 498, 504, 547, 566, 588, 606, 653, 713, 731]}}, "density_of_states": {"bin_width_cm-1": 40, "percent_of_modes": [0, 1, 2, 5, 7, 5, 7, 10, 10, 8, 7, 6, 9, 5, 5, 4, 3, 4, 3]}, "mean_frequency_cm-1": 393, "mean_frequency_by_element_cm-1": {"Mg": 331, "Mn": 275, "Sb": 240, "O": 459}, "debye_temperature_of_the_mean_frequency_K": 754, "widest_gap_cm-1": 28, "branch_groups": [{"branches": 28, "range_cm-1": [0, 663], "kinetic_energy_percent": {"O": 58, "Mg": 21, "Mn": 11, "Sb": 10}}, {"branches": 2, "range_cm-1": [691, 737], "kinetic_energy_percent": {"O": 91}}], "zero_point_energy_meV_per_atom": 73.1, "vibrational_free_energy_meV_per_atom": {"50 K": 73, "100 K": 72, "200 K": 66, "298 K": 54, "600 K": -20, "1000 K": -172}, "vibrational_entropy_J_per_K_mol_atoms": {"50 K": 0.4, "100 K": 2.5, "200 K": 9.1, "298 K": 15.5, "600 K": 30.2, "1000 K": 42.3}, "isochoric_heat_capacity_J_per_K_mol_atoms": {"50 K": 1.3, "100 K": 5.5, "200 K": 13.8, "298 K": 18.3, "600 K": 22.9, "1000 K": 24.2}, "isochoric_specific_heat_at_298_K_J_per_g_K": 0.571, "mean_on_site_force_constant_N_per_m": {"Mg": 175, "Mn": 296, "Sb": 579, "O": 222}, "rms_displacement_along_one_axis_at_298_K_Å": {"Mg": 0.072, "Mn": 0.06, "Sb": 0.052, "O": 0.071}, "rms_displacement_along_one_axis_at_0_K_Å": {"Mg": 0.049, "Mn": 0.037, "Sb": 0.028, "O": 0.052}, "rms_displacement_by_axis_at_298_K_Å": {"Mg": {"a": 0.069, "b": 0.068, "c": 0.071}, "Mn": {"a": 0.056, "b": 0.058, "c": 0.056}, "Sb": {"a": 0.051, "b": 0.051, "c": 0.052}, "O": {"a": 0.069, "b": 0.068, "c": 0.071}}}, "structure": {"cell": {"a": 5.055, "b": 5.168, "c": 5.387, "alpha": 62.7, "beta": 89.8, "gamma": 61.85}, "sites": [["Mg", "1a", 0, 0, 0], ["Mg", "1a", 0.489, 0.0121, 0.4915], ["Mn", "1a", 0.2791, 0.4364, 0.8679], ["Sb", "1a", 0.7853, 0.427, 0.3775], ["O", "1a", 0.0717, 0.2542, 0.1622], ["O", "1a", 0.1757, 0.2538, 0.6681], ["O", "1a", 0.4016, 0.5271, 0.1578], ["O", "1a", 0.5609, 0.5343, 0.6638], ["O", "1a", 0.6958, 0.8909, 0.1874], ["O", "1a", 0.8801, 0.9565, 0.654]], "relaxed_in": "r²SCAN+U (U = 1.7 eV on Mn)", "starting_structure": "a calculated one from the Alexandria database"}, "ground_state": {"method": "r²SCAN+U", "program": "dft", "energy_above_hull_meV_per_atom": 30, "magnetic_order": "antiferromagnetic"}, "notes_on_the_results": {"notes": ["The zone's boundary is listed only where a wave doubles the cell. The softest mode there has 58% of its kinetic energy on Sb, 27% on O and 15% on Mg.", "The forces are those of its calculated antiferromagnetic order at 0 K.", "The remaining notes are on the crystal's structure and ground state.", "Learned potentials relaxed some other structures of this formula and put them higher, and DFT didn't calculate them, so one may still be lower."]}, "run_times": {"this_property": ["r²SCAN+U single point, 280 runs (spin-polarised): from 12 s (20 atoms, 108 k-points) to 50 s (40 atoms, 54 k-points) on 16 vCPUs, summing to 2.3 h.", "PBEsol+U single point, 3 runs (20 atoms, spin-polarised): from 11 s (24 k-points, light settings) to 18 s (60 k-points) on 4 vCPUs, summing to 41 s.", "PBEsol+U single point, 2 runs (20 atoms, spin-polarised): 14 s (60 k-points) and 25 s (196 k-points) on 16 vCPUs.", "PBEsol+U search for the lowest filling of the orbitals, 2 runs (20 atoms, 18 k-points, spin-polarised, light settings): 9 to 19 s each on 4 vCPUs (Intel Xeon).", "PBEsol+U relaxation (20 atoms, 60 k-points, spin-polarised, 7 steps): 87 s on 4 vCPUs (AMD EPYC).", "PBEsol+U single point with band energies (20 atoms, 196 k-points, bands at 134 k-points, spin-polarised): 2.0 min on 4 vCPUs (AMD EPYC 9R45).", "PBEsol+U single point with band energies (20 atoms, 196 k-points, bands at 22 k-points, spin-polarised): 4 s on one H100 GPU.", "PBEsol+U DFPT permittivity and Born charges with their ground state (20 atoms, 108 k-points, 144-point k-mesh for the field's response in a reduced basis, spin-polarised): 2.7 min on one H100 GPU.", "phonopy, phonon spectrum and thermal properties from given force constants (10 atoms): 6 s on 4 vCPUs (AMD EPYC).", "phonopy, phonon density of states from given force constants (10 atoms): 3 s on 4 vCPUs (AMD EPYC).", "phonopy, phonon dispersion from given force constants (10 atoms): 2 s on 4 vCPUs (AMD EPYC).", "Together these used 38 vCPU-hours and 2.8 min of an H100."]}}